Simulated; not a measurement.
{"formula": "Ti4Cr2In5", "space_group": "P2/m", "property": "electric field gradients and quadrupole couplings", "method": {"name": "r²SCAN", "program": "dft", "known_error": "In our tests on 74 crystals, none a known magnet or with a U, 83 quadrupole couplings lay typically 10% from the measured ones, but small ones can be far off, and in four salts with nearly degenerate d orbitals Fe's Mössbauer splittings were mostly 1.6 to 3 times too large."}, "notes": ["The gradients are for atoms at rest. Vzz is the tensor's principal value of largest size. A coupling is the size of eQVzz/h, for the isotope's tabulated quadrupole moment Q (Stone, IAEA, INDC(NDS)-0833, 2021). A site's number counts its element's sites in the structure's order.", "Spin–orbit coupling is left out, which can move the gradients at and beside In. In our tests it moved some heavy elements' by next to nothing, and Bi's in Bi₂Se₃ by over half.", "The gradients are those of the magnetic state, whose order, uneven filling of the orbitals or slight distortion can give a site a gradient or an asymmetry that the structure's symmetry forbids. Where it makes a site's atoms differ, the largest is given. An NQR line leaves out the hyperfine field of that order, which would split it.", "The remaining notes are on the crystal's structure and ground state.", "r²SCAN puts the magnetic metals Cr, Fe and Co too low in energy beside many of their compounds, so one that has been made can seem unstable, most of all where that element is among its competing phases.", "r²SCAN can give a metal moments that are too large, or that the real one lacks, and can choose the wrong order."], "caution": "Some of these results are doubtful; see the notes after them.", "structure": {"cell": {"a": 7.527, "b": 3.051, "c": 9.125, "beta": 94.19}, "sites": [["Ti", "2m", 0.2921, 0, 0.5706], ["Ti", "2m", 0.3004, 0, 0.1476], ["Cr", "2n", 0.4196, 0.5, 0.3646], ["In", "1b", 0, 0.5, 0], ["In", "2n", 0.0418, 0.5, 0.3367], ["In", "2n", 0.3551, 0.5, 0.8638]], "relaxed_in": "r²SCAN", "starting_structure": "a calculated one from the Alexandria database"}, "values": {"sites": {"Ti1": {"Vzz_1e21_V_per_m2": -4.13, "asymmetry": 0.78, "isotope": "49Ti", "quadrupole_coupling_size_MHz": 24.6, "highest_NQR_line_MHz": 4.94}, "Ti2": {"Vzz_1e21_V_per_m2": -3.57, "asymmetry": 0.9, "isotope": "49Ti", "quadrupole_coupling_size_MHz": 21.3, "highest_NQR_line_MHz": 4.17}, "Cr": {"Vzz_1e21_V_per_m2": -2.93, "asymmetry": 0.42, "isotope": "53Cr", "quadrupole_coupling_size_MHz": 10.6, "highest_NQR_line_MHz": 5.46}, "In1": {"Vzz_1e21_V_per_m2": 16.2, "asymmetry": 0.89, "Vzz_axis": "at 88° to its shortest bond (to Ti)", "isotope": "115In", "quadrupole_coupling_size_MHz": 302, "highest_NQR_line_MHz": 47.0}, "In2": {"Vzz_1e21_V_per_m2": -12.5, "asymmetry": 0.17, "Vzz_axis": "at 15° to its shortest bond (to Cr)", "isotope": "115In", "quadrupole_coupling_size_MHz": 233, "highest_NQR_line_MHz": 38.8}, "In3": {"Vzz_1e21_V_per_m2": -13.1, "asymmetry": 0.24, "Vzz_axis": "towards a neighbouring Cr", "isotope": "115In", "quadrupole_coupling_size_MHz": 245, "highest_NQR_line_MHz": 40.6}}}, "ground_state": {"method": "r²SCAN", "program": "dft", "energy_above_hull_meV_per_atom": 111, "magnetic_order": "antiferromagnetic"}, "notes_on_the_results": {"notes": ["By Löwdin's projections, In1's p orbital along the axis of Vzz holds 0.58 electrons, and the two across it 0.82 each on average; In2's p orbital along the axis of Vzz holds 0.95 electrons, and the two across it 0.72 each on average; In3's p orbital along the axis of Vzz holds 0.93 electrons, and the two across it 0.73 each on average. These counts move charge from anions to cations, so they compare only between sites with like neighbours, and to about 0.03 electron. In our tests such counts followed large changes of a gradient, but not always those of about 10%.", "At Ti1, Ti2 and Cr, a coarser mesh of k-points may change the gradient by up to a quarter, or by 0.04 × 10²¹ V/m² where it is small.", "Where the asymmetry is near 1, Vzz's sign and axis say little."]}, "run_times": {"this_property": ["r²SCAN single point with electric field gradients, 2 runs (22 atoms, spin-polarised): 1.9 min (220 k-points) and 9.6 min (462 k-points) on 16 vCPUs.", "r²SCAN single point (22 atoms, 220 k-points, spin-polarised): 3.6 min on 16 vCPUs (Intel Xeon).", "Together these used 4.0 vCPU-hours."]}}